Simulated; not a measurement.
{"formula": "Rb2KTlF6", "space_group": "C2/m", "property": "relaxed structure and formation energy", "method": {"name": "r²SCAN", "program": "our DFT code", "known_error": "On oxides and halides in our tests, it missed measured formation enthalpies by 0.07 eV per atom and volumes by 1% on average. Its competing phases and elements may have used any of our builds. Put on one zero, their energies agreed within 0.13 meV per atom in nine of ten, but about one magnetic run in fifty ended in another state."}, "notes": ["A learned potential took the relaxation's first steps, and DFT finished it. No distortion of lower symmetry was looked for, except any that an order of spins or orbitals brings, so the crystal may be unstable against one.", "The values with spin–orbit coupling rest on a further run, with no atom moved. All the others leave it out. In our tests on six compounds, our DFT code and VASP differed by 0.01 eV per atom on average in the coupling's effect on the formation energy.", "The hull is built from a list of measured and predicted phases of these elements, in the same method. Most of those were relaxed by a learned potential and then loosely by DFT, which in a few left the potential's cell as it was.", "Without spin–orbit coupling, which lowers free atoms of Tl, Pb, Bi and Po, the cohesive energy is too high.", "A label such as F1 counts that element's sites, in the structure's order.", "The formation energy is relative to bcc Rb, bcc K, hcp Tl and F₂ molecules.", "The gap of a halide in r²SCAN is typically 25 to 35% too narrow, by our tests."], "values": {"formation_energy_eV_per_atom": -2.659, "energy_above_hull_meV_per_atom": 0, "cohesive_energy_eV_per_atom": 3.63, "band_gap_eV": 4.51, "gap_is_direct": false, "least_direct_gap_eV": 4.66, "density_g_per_cm3": 4.49, "volume_Å3_per_atom": 19.56, "magnetic_order": "none", "formation_energy_with_spin_orbit_eV_per_atom": -2.646, "band_gap_with_spin_orbit_eV": 4.49, "least_direct_gap_with_spin_orbit_eV": 4.64, "dimensions_of_bonding": 3, "is_polar": false, "nearest_neighbours_Å": {"Tl–F": 2.17, "K–F": 2.55, "Rb–F": 2.8}, "neighbours": {"Rb": "9 F (5 at 2.80 to 2.92 and 4 at 3.29 to 3.55 Å) [3 more F at 3.78 to 3.85 Å]", "K": "6 F (4 at 2.55 and 2 at 2.58 Å) [KF₆ octahedron, angles 83 to 97°]", "Tl": "6 F at 2.17 Å [TlF₆ octahedron]", "F1": "1 Tl at 2.17 Å, 1 K at 2.58 Å and 3 Rb (1 at 2.80 and 2 at 3.29 Å)", "F2": "1 Tl at 2.17 Å, 1 K at 2.55 Å and 3 Rb (1 at 2.85, 1 at 2.92 and 1 at 3.55 Å)"}, "shortest_distances_of_other_pairs_Å": {"Rb–Tl": 3.93, "Rb–K": 3.98}, "lowest_mixture_of_other_formulas": [{"formula": "Rb3TlF6", "space_group": "P2_1/c", "share_of_atoms": 0.667, "formation_energy_eV_per_atom": -2.653, "structure_is_by_analogy": true}, {"formula": "K2TlF5", "space_group": "Pnma", "share_of_atoms": 0.267, "formation_energy_eV_per_atom": -2.596, "structure_is_from": "Alexandria"}, {"formula": "KF", "space_group": "Fm-3m", "share_of_atoms": 0.067, "formation_energy_eV_per_atom": -2.929, "structure_is_from": "the Materials Project"}], "energy_above_that_mixture_meV_per_atom": -3}, "structure": {"cell": {"a": 11.136, "b": 6.433, "c": 6.626, "beta": 124.48}, "sites": [["Rb", "4i", 0.2454, 0, 0.7342], ["K", "2a", 0, 0, 0], ["Tl", "2d", 0, 0.5, 0.5], ["F", "4i", 0.2751, 0, 0.1834], ["F", "8j", 0.054, 0.2641, 0.3294]], "relaxed_in": "r²SCAN", "before_relaxation": {"source": "a calculated one from the Alexandria database", "space_group": "C2/m", "cell": {"a": 11.374, "b": 6.589, "c": 6.697, "beta": 124.75}, "sites": [["Rb", "4i", 0.2467, 0, 0.7324], ["K", "2a", 0, 0, 0], ["Tl", "2d", 0, 0.5, 0.5], ["F", "4i", 0.2759, 0, 0.1811], ["F", "8j", 0.0545, 0.266, 0.3299]]}}, "notes_on_the_results": {"notes": ["Another structure of this formula, one from Alexandria in space group P2_1/c, lies 4 meV per atom below the crystal, which counts as a tie, and has nearly the same volume.", "No moments survive from a start with parallel spins.", "The band gap is indirect, from the zone-boundary point k = (0.5, 0.5, 0) to Γ. The least direct gap lies at Γ. Here k is in the reciprocal axes of the conventional cell."]}, "run_times": {"relaxation_and_ground_state": ["The learned potential PET-MAD, first guess at the structure, which DFT may not use (10 atoms): 12 s on 4 vCPUs (Intel Xeon).", "Our DFT code, r²SCAN single point, 3 runs (10 atoms): from 6 s (3×3×3 k-mesh) to 18 s (192 k-points) on 4 vCPUs (Intel Xeon), summing to 39 s.", "Our DFT code, r²SCAN relaxation (10 atoms, 48 k-points, 4 steps): 10 s on 4 vCPUs (Intel Xeon).", "Our DFT code, r²SCAN single point with band energies (10 atoms, 48 k-points, bands at 117 k-points): 8 s on 16 vCPUs (Intel Xeon).", "Our DFT code, r²SCAN single point with band energies (10 atoms, 48 k-points, bands at 33 k-points): 15 s on 4 vCPUs (Intel Xeon).", "Our DFT code, r²SCAN+SOC single point with band energies (10 atoms, 3×3×3 k-mesh, bands at 11 k-points): 6 s on 16 vCPUs (Intel Xeon).", "Together these used 8.8 vCPU-minutes."]}}